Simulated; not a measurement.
{"material": "amorphous C₄₃B₃₈Si₁₉ at 2.527 g/cm³", "nominal_atomic_percent": {"B": 38.0, "C": 43.0, "Si": 19.0}, "how_its_cells_were_made": "Learned potentials (NEPs) cooled 6 melts of about 100 atoms (starting temperature 3200 to 3600 K) at 7 to 30 K/ps, at the stated density. Of several coolings of each, the amorphous one of lowest energy was annealed by the learned potential PET-MAD. The amorphous ones were 6 from the NEP fitted to PBEsol. VASP, in r²SCAN+rVV10 without spin, then relaxed each glass's atoms at 0 K. Springs hindered gas molecules from forming while it was hot. The density is an input. So fast a quench leaves far more dangling bonds than a real film has, and the composition may really crystallise or unmix.", "cells": 6, "density": {"method": "It's an input.", "g_per_cm3": 2.53}, "pressure": {"method": "The static pressure at that density, in r²SCAN+rVV10 by our DFT code.", "known_error": "It was within 1.5 GPa of VASP's in 19 films. It depends on the quench, and isn't a prediction of a deposited film's stress.", "gpa": -6.2}, "thermal_conductivity": {"method": "Calculated by the harmonic theory of Allen and Feldman, in r²SCAN+rVV10 without spin, by our plane-wave PAW DFT code. That relaxed each cell's atoms again at its volume, to 0.003 eV/Å, and found its force constants by perturbation theory, at 500 eV and the k-point (¼, ¼, ¼). They were interpolated to 4×4×4 wavevectors, with the long-ranged forces of the Born charges. Those forces are left out in cell 5, where the filled and empty levels at that k-point, which may be a defect's, lie within 0.5 eV, and the levels there are smeared by 0.05 eV. A mode's diffusivity sums its couplings to the others by the heat flux, and we gave that sum's delta function a Gaussian's standard deviation of 2.1 meV, which is four spacings of the lower half of the modes. The modes have Bose–Einstein statistics, and the structure is frozen at every temperature. Anharmonicity, the long free paths of sound waves, any electrons' heat and a film's interfaces are left out.", "known_error": "It failed its check, and can read far too low. For 17 films of silicon nitride, silicon and carbon at room temperature, it gave a median 0.7 of the measured value, and 0.4 to 1.0 for eight in ten. It told them apart no better than one constant does. Hydrogenated silicon came out at a third of the measured value, and a bulk diamond-like carbon at under a tenth. Three carbon films read 0.8 to 1.5 at room temperature, and 0.4 to 0.9 at 100 K.", "numerical_tests": "In tests on ten networks' cells, more k-points moved the value at 300 K by 1% or less, and the Born charges' forces by up to 3%. Twice the atoms raised silicon's by 11%. VASP's force constants, with our own sum, agreed within about 1% in one cell.", "cautions": ["Some of these results are doubtful; see the notes after them."], "at_300_k_w_per_m_k": 1.5, "its_standard_error_over_the_cells": 0.03, "by_cell_at_300_k_w_per_m_k": {"1": 1.5, "2": 1.44, "3": 1.54, "4": 1.53, "5": 1.41, "6": 1.6}, "thermal_diffusivity_at_300_k_mm2_per_s": 0.686, "by_temperature_w_per_m_k": {"100 K": 0.504, "150 K": 0.849, "200 K": 1.13, "250 K": 1.34, "300 K": 1.5, "400 K": 1.72, "500 K": 1.85, "600 K": 1.93}, "notes_on_the_results": {"cautions": ["In cells 1, 2, 3, 4 and 6, halving or doubling the Gaussian changes the value at 300 K by 11 to 16%.", "In every cell, halving or doubling the Gaussian changes the value at 100 K by 27 to 36%."]}}, "minimum_thermal_conductivity": {"method": "Cahill and Pohl's formula, for comparison, with the speeds of sound from Voigt's averages of VASP's r²SCAN+rVV10 elastic constants. For those a learned potential proposed how the ions follow a strain.", "known_error": "For 17 films, the value at 300 K was a median 0.75 of the measured one, and 0.55 to 1.5 for eight in ten. It told them apart no better than one constant does.", "longitudinal_and_transverse_speeds_km_per_s": [11.4, 6.85], "at_300_k_w_per_m_k": 1.7, "at_high_temperature_w_per_m_k": 3.1}, "thermodynamics": {"method": "Our harmonic sums over the same r²SCAN+rVV10 modes of our DFT code, at constant volume.", "known_error": "They weren't checked against measurements. They leave out anharmonicity, expansion, the glass transition and the configurational entropy.", "heat_capacity_j_per_g_k": {"100 K": 0.148, "150 K": 0.332, "200 K": 0.528, "250 K": 0.709, "300 K": 0.867, "400 K": 1.11, "500 K": 1.27, "600 K": 1.38}, "vibrational_entropy_at_300_k_j_per_k_and_mole_of_atoms": 8.08, "zero_point_energy_mev_per_atom": 120.0}, "vibrations": {"method": "Our sums over the same harmonic r²SCAN+rVV10 modes and Allen–Feldman diffusivities of our DFT code, with the cells pooled. A participation ratio is 1 where all atoms share a mode's energy equally.", "known_error": "They weren't checked against measurements. In four cells of various glasses, VASP's wavenumbers agreed within about 5 cm⁻¹ (root mean square). So small a cell describes the lowest band poorly, and overstates a localised mode's participation ratio.", "columns": ["per cent of the modes", "their mean diffusivity in mm²/s", "per cent of the conductivity at 300 K", "their mean participation ratio at Γ", "per cent of the infrared intensity at Γ, by the Born charges of cells 1, 2, 3, 4 and 6"], "by_wavenumber_per_cm": {"0 to 100": [0.4, 6.563, 6.7, null, 0.0], "100 to 200": [3.2, 1.999, 17.3, 0.37, 0.4], "200 to 300": [8.5, 0.995, 21.6, 0.39, 1.0], "300 to 400": [11.7, 0.754, 20.1, 0.4, 2.1], "400 to 500": [11.5, 0.608, 13.9, 0.45, 3.3], "500 to 600": [11.7, 0.459, 8.9, 0.44, 5.0], "600 to 700": [11.5, 0.34, 5.3, 0.42, 7.1], "700 to 800": [11.1, 0.243, 2.9, 0.35, 13.4], "800 to 900": [9.6, 0.2, 1.6, 0.28, 15.0], "900 to 1000": [7.9, 0.186, 0.9, 0.27, 18.5], "1000 to 1100": [7.0, 0.162, 0.5, 0.22, 18.2], "1100 to 1200": [4.2, 0.103, 0.2, 0.13, 10.5], "1200 to 1300": [1.2, 0.033, 0.0, 0.05, 2.7], "1300 to 1400": [0.2, 0.013, 0.0, 0.06, 0.5], "1400 to 1500": [0.4, 0.008, 0.0, 0.02, 1.6], "1600 to 1700": [0.1, 0.009, 0.0, 0.02, 0.6]}}, "dielectric_response": {"method": "Perturbation theory in r²SCAN+rVV10 by our DFT code, on a shifted 2×2×2 mesh, with the ions' part from the harmonic modes at Γ. One soft mode can dominate that part in a cell, so these are medians over cells 1, 2, 3, 4 and 6.", "known_error": "These weren't checked against measurements, and defect levels in a quenched cell's gap can inflate them. In 16 cells the electronic constant was a median 7% above that of a method in VASP, and the static one 11%.", "electronic_dielectric_constant": 8.82, "static_dielectric_constant": 12.8, "mean_born_charges_e": {"B": 1.4, "C": -2.43, "Si": 2.64}}, "run_times": ["r²SCAN+rVV10 relaxation, perturbation theory with a field and Allen–Feldman sums in our DFT code, 5 runs (100 atoms): 379 to 455 s each on 16 vCPUs (AMD EPYC).", "r²SCAN+rVV10 relaxation, perturbation theory and Allen–Feldman sums in our DFT code (100 atoms): 338 s on 16 vCPUs (AMD EPYC)."]}